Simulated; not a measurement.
{"series": "The ions of Hf(OMe)2X, in the gas", "what_changes": "the ligand X", "about": "These values are gathered from the members' own records, and the series may have further members that aren't given here. A pair of members is compared in the methods that have both. The methods disagree on it if two put it in opposite orders, each by more than any stated margin, and it's otherwise too close to tell if one is within that margin. Signs are counted likewise. A percentage is null where the mean size is within the margin. Agreement between methods doesn't show that they're right.", "quantities": [{"quantity": "the vertical ionisation energy, in eV", "methods_and_checks": ["Single points in PySCF, in a triple-zeta basis with diffuse functions (quadruple zeta for CCSD(T)), on ωB97X-D3(BJ) structures, with a shared spin–orbit shift and, unless the value is vertical, zero-point energy. A member may never have been made. The check that follows covers only the members that are marked as within it. On 24 measured vertical ionisation energies of transition metals' compounds (d⁰ and d¹⁰ halides and oxides, metallocenes and two carbonyls), ωB97M-V is off by a mean of 0.22 eV (2.3%), which passes the limit of 5% that was set beforehand, as do its trends."], "members": [{"member": "HfCp(OMe)2 (X = Cp)", "ωB97M-V": 5.72, "PBE0-D3(BJ)": 5.77, "r²SCAN-D4": 5.85, "B2GP-PLYP-D3(BJ)": 5.68}, {"member": "HfCl(OMe)2 (X = Cl)", "ωB97M-V": 6.76, "PBE0-D3(BJ)": 6.81, "r²SCAN-D4": 6.87, "B2GP-PLYP-D3(BJ)": 6.72, "CCSD(T)": 6.75}, {"member": "Hf(OMe)3 (X = OMe, methoxo)", "ωB97M-V": 6.22, "PBE0-D3(BJ)": 6.28, "r²SCAN-D4": 6.34, "B2GP-PLYP-D3(BJ)": 6.17, "CCSD(T)": 6.2}], "agreement": {"margin": 0.05, "all methods": {"on_each_member's_sign": {"agree": 3, "disagree": 0}, "on_each_pair's_order": {"agree": 3, "disagree": 0}}, "PBE0-D3(BJ) against ωB97M-V": {"on_each_member's_sign": {"agree": 3, "disagree": 0}, "on_each_pair's_order": {"agree": 3, "disagree": 0}, "mean_difference": 0.0533, "mean_absolute_difference_as_percent_of_the_mean_size": 0.9, "mean_absolute_difference_in_changes_between_members_as_percent_of_their_mean_size": 1.0}, "r²SCAN-D4 against ωB97M-V": {"on_each_member's_sign": {"agree": 3, "disagree": 0}, "on_each_pair's_order": {"agree": 3, "disagree": 0}, "mean_difference": 0.12, "mean_absolute_difference_as_percent_of_the_mean_size": 1.9, "mean_absolute_difference_in_changes_between_members_as_percent_of_their_mean_size": 1.9}, "B2GP-PLYP-D3(BJ) against ωB97M-V": {"on_each_member's_sign": {"agree": 3, "disagree": 0}, "on_each_pair's_order": {"agree": 3, "disagree": 0}, "mean_difference": -0.0433, "mean_absolute_difference_as_percent_of_the_mean_size": 0.7, "mean_absolute_difference_in_changes_between_members_as_percent_of_their_mean_size": 1.0}, "CCSD(T) against ωB97M-V": {"on_each_member's_sign": {"agree": 2, "disagree": 0}, "on_each_pair's_order": {"agree": 1, "disagree": 0}, "mean_difference": -0.015, "mean_absolute_difference_as_percent_of_the_mean_size": 0.2, "mean_absolute_difference_in_changes_between_members_as_percent_of_their_mean_size": 1.9}}}, {"quantity": "the adiabatic ionisation energy, in eV", "methods_and_checks": ["Single points in PySCF, in a triple-zeta basis with diffuse functions (quadruple zeta for CCSD(T)), on ωB97X-D3(BJ) structures, with a shared spin–orbit shift and, unless the value is vertical, zero-point energy. A member may never have been made. Each ion has the lowest form that any start reached. Other isomers weren't searched for, and may lie lower. The check that follows covers only the members that are marked as within it. On 23 measured adiabatic ionisation energies of transition metals' compounds (small oxides, carbonyls, Cp compounds and three monofluorides), ωB97M-V is off by a mean of 0.22 eV (2.9%), which passes the limit of 5% that was set beforehand, as do its trends."], "members": [{"member": "HfCp(OMe)2 (X = Cp)", "ωB97M-V": 5.59, "PBE0-D3(BJ)": 5.65, "r²SCAN-D4": 5.72, "B2GP-PLYP-D3(BJ)": 5.57}, {"member": "HfCl(OMe)2 (X = Cl)", "ωB97M-V": 6.5, "PBE0-D3(BJ)": 6.51, "r²SCAN-D4": 6.53, "B2GP-PLYP-D3(BJ)": 6.46, "CCSD(T)": 6.52}, {"member": "Hf(OMe)3 (X = OMe, methoxo)", "ωB97M-V": 5.93, "PBE0-D3(BJ)": 5.97, "r²SCAN-D4": 5.99, "B2GP-PLYP-D3(BJ)": 5.9, "CCSD(T)": 5.96}], "agreement": {"margin": 0.05, "all methods": {"on_each_member's_sign": {"agree": 3, "disagree": 0}, "on_each_pair's_order": {"agree": 3, "disagree": 0}}, "PBE0-D3(BJ) against ωB97M-V": {"on_each_member's_sign": {"agree": 3, "disagree": 0}, "on_each_pair's_order": {"agree": 3, "disagree": 0}, "mean_difference": 0.0367, "mean_absolute_difference_as_percent_of_the_mean_size": 0.6, "mean_absolute_difference_in_changes_between_members_as_percent_of_their_mean_size": 5.5}, "r²SCAN-D4 against ωB97M-V": {"on_each_member's_sign": {"agree": 3, "disagree": 0}, "on_each_pair's_order": {"agree": 3, "disagree": 0}, "mean_difference": 0.0733, "mean_absolute_difference_as_percent_of_the_mean_size": 1.2, "mean_absolute_difference_in_changes_between_members_as_percent_of_their_mean_size": 11.0}, "B2GP-PLYP-D3(BJ) against ωB97M-V": {"on_each_member's_sign": {"agree": 3, "disagree": 0}, "on_each_pair's_order": {"agree": 3, "disagree": 0}, "mean_difference": -0.03, "mean_absolute_difference_as_percent_of_the_mean_size": 0.5, "mean_absolute_difference_in_changes_between_members_as_percent_of_their_mean_size": 2.2}, "CCSD(T) against ωB97M-V": {"on_each_member's_sign": {"agree": 2, "disagree": 0}, "on_each_pair's_order": {"agree": 1, "disagree": 0}, "mean_difference": 0.025, "mean_absolute_difference_as_percent_of_the_mean_size": 0.4, "mean_absolute_difference_in_changes_between_members_as_percent_of_their_mean_size": 1.8}}}, {"quantity": "the adiabatic electron affinity, in eV", "methods_and_checks": ["Single points in PySCF, in a triple-zeta basis with diffuse functions (quadruple zeta for CCSD(T)), on ωB97X-D3(BJ) structures, with a shared spin–orbit shift and, unless the value is vertical, zero-point energy. A member may never have been made. Each ion has the lowest form that any start reached. Other isomers weren't searched for, and may lie lower. The check that follows covers only the members that are marked as within it. On 36 measured adiabatic electron affinities of transition metals' compounds (mostly oxides and carbonyls, with only two halides), ωB97M-V is off by a mean of 0.20 eV (9.8%), which passes the limit of 12% that was set beforehand, as do its trends."], "members": [{"member": "HfCp(OMe)2 (X = Cp)", "note": "In ωB97M-V the anion lies above the neutral and a free electron, so it's at best metastable. HfCp(OMe)2⁻ holds its electron so weakly that more diffuse functions might bind it markedly more.", "ωB97M-V": -0.01, "PBE0-D3(BJ)": 0.0, "r²SCAN-D4": -0.01, "B2GP-PLYP-D3(BJ)": 0.11}, {"member": "HfCl(OMe)2 (X = Cl)", "ωB97M-V": 0.62, "PBE0-D3(BJ)": 0.54, "r²SCAN-D4": 0.46, "B2GP-PLYP-D3(BJ)": 0.64, "CCSD(T)": 0.75}, {"member": "Hf(OMe)3 (X = OMe, methoxo)", "ωB97M-V": 0.34, "PBE0-D3(BJ)": 0.29, "r²SCAN-D4": 0.22, "B2GP-PLYP-D3(BJ)": 0.37, "CCSD(T)": 0.48}], "agreement": {"margin": 0.05, "all methods": {"on_each_member's_sign": {"agree": 2, "disagree": 0, "too_close_to_tell": 1}, "on_each_pair's_order": {"agree": 3, "disagree": 0}}, "PBE0-D3(BJ) against ωB97M-V": {"on_each_member's_sign": {"agree": 2, "disagree": 0, "too_close_to_tell": 1}, "on_each_pair's_order": {"agree": 3, "disagree": 0}, "mean_difference": -0.04, "mean_absolute_difference_as_percent_of_the_mean_size": 14.4, "mean_absolute_difference_in_changes_between_members_as_percent_of_their_mean_size": 14.3}, "r²SCAN-D4 against ωB97M-V": {"on_each_member's_sign": {"agree": 2, "disagree": 0, "too_close_to_tell": 1}, "on_each_pair's_order": {"agree": 3, "disagree": 0}, "mean_difference": -0.0933, "mean_absolute_difference_as_percent_of_the_mean_size": 28.9, "mean_absolute_difference_in_changes_between_members_as_percent_of_their_mean_size": 25.4}, "B2GP-PLYP-D3(BJ) against ωB97M-V": {"on_each_member's_sign": {"agree": 2, "disagree": 0, "too_close_to_tell": 1}, "on_each_pair's_order": {"agree": 3, "disagree": 0}, "mean_difference": 0.0567, "mean_absolute_difference_as_percent_of_the_mean_size": 17.5, "mean_absolute_difference_in_changes_between_members_as_percent_of_their_mean_size": 15.9}, "CCSD(T) against ωB97M-V": {"on_each_member's_sign": {"agree": 2, "disagree": 0}, "on_each_pair's_order": {"agree": 1, "disagree": 0}, "mean_difference": 0.135, "mean_absolute_difference_as_percent_of_the_mean_size": 28.1, "mean_absolute_difference_in_changes_between_members_as_percent_of_their_mean_size": 3.6}}}, {"quantity": "the peak of the total cross section for ionisation by electrons, in Å²", "methods_and_checks": ["The binary-encounter-Bethe (BEB) model, on PySCF's Hartree–Fock orbitals with its threshold moved to DFT's ionisation energy, or on G₀W₀'s levels from ωB97X-D3(BJ). Both have core potentials beyond Ne. On 1 measured peak cross section of a transition metal's compound, BEB on Hartree–Fock's levels is off by 0.30 Å² (2.0%), but that is too few to judge."], "members": [{"member": "HfCp(OMe)2 (X = Cp)", "BEB on Hartree–Fock's levels": 23.9, "BEB on G₀W₀'s levels": 27.4}, {"member": "HfCl(OMe)2 (X = Cl)", "BEB on Hartree–Fock's levels": 15.7, "BEB on G₀W₀'s levels": 18.0}, {"member": "Hf(OMe)3 (X = OMe, methoxo)", "BEB on Hartree–Fock's levels": 17.3, "BEB on G₀W₀'s levels": 20.0}], "agreement": {"BEB on G₀W₀'s levels against BEB on Hartree–Fock's levels": {"on_each_member's_sign": {"agree": 3, "disagree": 0}, "on_each_pair's_order": {"agree": 3, "disagree": 0}, "mean_difference": 2.83, "mean_absolute_difference_as_percent_of_the_mean_size": 14.9, "mean_absolute_difference_in_changes_between_members_as_percent_of_their_mean_size": 14.6}}}, {"quantity": "the mean static electronic polarisability, in Å³", "methods_and_checks": ["ωB97M-V without its VV10 term, in PySCF, with all electrons in x2c-TZVPPall and diffuse functions. The polarisability is the electronic part alone, from the dipole in small static fields. The check that follows covers only the members that are marked as within it. On 16 measured polarisabilities (of hydrides, halides, three metallocenes and OsO4), ωB97M-V is off by a mean of 0.31 Å³ (3.6%), which passes the limit of 6% that was set beforehand, as do its trends."], "members": [{"member": "HfCp(OMe)2 (X = Cp)", "ωB97M-V": 20.0}, {"member": "HfCl(OMe)2 (X = Cl)", "ωB97M-V": 14.8}, {"member": "Hf(OMe)3 (X = OMe, methoxo)", "ωB97M-V": 16.1}]}]}